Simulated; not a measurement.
{"formula": "Rh3VS4", "space_group": "P-43m", "property": "lattice thermal conductivity", "of": {"temperature_K": 300}, "method": {"name": "the phonons' Boltzmann equation with three-phonon, four-phonon and isotope scattering but none by electrons, and wave-like tunnelling between branches, on forces from r²SCAN", "program": "The DFT code, phono3py 4.13 and FourPhonon 1.3, with our own scripts for the force constants", "known_error": "In our test on six metals, against the lattice's part in published calculations that have the electrons' scattering, three came within 15% and three were about 2 to 4 times too high, and four carbides and nitrides that we checked for their high values were 4 to 9 times too high."}, "notes": ["The crystal is taken as perfectly ordered, and any mixing of its elements on one kind of site, as in a solid solution, would usually lower the conductivity, and greatly if their masses differ widely.", "The conductivity is a mean over directions, for the perfect lattice as it is at 0 K, whether or not that survives to this temperature.", "The force constants were fitted to the forces in 78 randomly displaced supercells, without the long-range forces of Born charges, which need a gap.", "In r²SCAN the crystal has no gap, or one of under 0.1 eV. Heat that electrons carry, which is most of a good metal's, is left out, and so is their scattering of phonons. In our test, InAs, InSb and black phosphorus, whose calculated gaps are under 0.1 eV, came within 13% of their measured conductivities. Cu, TiC and θ-TaN came within 15% of the lattice's part in published calculations that have that scattering, but W was 4 times as high. Al was about 2 to 3.5 times as high as published even without it. TiN, HfN, TaC and NbC, which were checked for their high values, were 4 to 9 times as high as published lattice parts.", "The strongest bonds set the cubic forces' share, which says little of a loosely held atom.", "The carriers' medians are weighted by the heat that each mode carries, and that of the free path needn't be the product of the other two. These medians follow whichever modes still carry the heat, so more scattering can raise them.", "Branches are counted from the lowest at each wavevector.", "The phonons' mesh has 1,331 wavevectors, and a listed mode's share of the heat is that of all its equivalent wavevectors together. The modes nearest Γ also stand for the longer waves that the mesh misses, so their shares, and those of the lowest frequencies, depend on the mesh.", "Tunnelling between branches is in the conductivity, and is left out of the shares of the heat and of the medians.", "The heat capacity and the diffusivity too are the vibrations' alone.", "The supercells' electrons are smeared by 0.2 eV, which weakens any anomaly that comes from the Fermi surface.", "Wavevectors q are in the reciprocal axes of the conventional cell."], "values": {"conductivity_W_per_m_K": 2.4, "isotopically_pure_conductivity_W_per_m_K": 2.4, "conductivity_in_100_nm_grains_W_per_m_K": 1.8, "frequency_below_which_heat_is_carried_in_100_nm_grains_cm-1": {"50%": 47, "90%": 147}, "percent_of_heat_by_the_lowest_three_branches_in_100_nm_grains": 60, "lattice_thermal_diffusivity_mm2_per_s": 1.4, "isochoric_heat_capacity_MJ_per_m3_K": 1.78, "heat_carriers": {"median_free_path_nm": 23, "median_speed_km_per_s": 2.7, "median_lifetime_ps": 8.2, "percent_of_heat_capacity_that_carries_half_the_heat": 0.9}, "frequency_below_which_heat_is_carried_cm-1": {"50%": 33, "90%": 128}, "percent_of_heat_by_frequency_cm-1": {"0 to 40": 56, "40 to 60": 18, "60 to 80": 12, "80 to 100": 3, "100 to 120": 0, "120 to 140": 2, "140 to 160": 2, "160 to 180": 2, "over 180": 4}, "percent_of_heat_by_branch": {"1": 16, "2": 23, "3": 30, "4": 7, "5": 7, "6": 7, "7 to 24": 10}, "modes_that_carry_the_most_heat": [{"branch": 3, "at": "q = (1/11, 0, 0)", "equivalent_wavevectors": 6, "frequency_cm-1": 26, "speed_km_per_s": 4.7, "lifetime_ps": 60, "percent_of_heat": 11.8}, {"branch": 3, "at": "q = (1/11, 1/11, 0)", "equivalent_wavevectors": 12, "frequency_cm-1": 30, "speed_km_per_s": 3.8, "lifetime_ps": 30, "percent_of_heat": 6.7}, {"branch": 2, "at": "q = (2/11, 1/11, 0)", "equivalent_wavevectors": 24, "frequency_cm-1": 25, "speed_km_per_s": 3.7, "lifetime_ps": 15, "percent_of_heat": 5.2}, {"branch": 2, "at": "q = (1/11, 1/11, 0)", "equivalent_wavevectors": 12, "frequency_cm-1": 22, "speed_km_per_s": 2.7, "lifetime_ps": 42, "percent_of_heat": 4.8}, {"branch": 3, "at": "q = (2/11, 1/11, 0)", "equivalent_wavevectors": 24, "frequency_cm-1": 52, "speed_km_per_s": 4.0, "lifetime_ps": 8.8, "percent_of_heat": 3.4}, {"branch": 2, "at": "q = (2/11, 1/11, 1/11)", "equivalent_wavevectors": 24, "frequency_cm-1": 28, "speed_km_per_s": 2.8, "lifetime_ps": 15, "percent_of_heat": 2.7}, {"branch": 1, "at": "q = (3/11, 2/11, 1/11)", "equivalent_wavevectors": 48, "frequency_cm-1": 30, "speed_km_per_s": 2.8, "lifetime_ps": 7.6, "percent_of_heat": 2.6}, {"branch": 3, "at": "q = (2/11, 1/11, 1/11)", "equivalent_wavevectors": 24, "frequency_cm-1": 52, "speed_km_per_s": 3.6, "lifetime_ps": 8.0, "percent_of_heat": 2.6}], "heat_capacity_weighted_anharmonic_linewidth_percent_of_frequency": 2.4, "cubic_forces_at_classical_thermal_displacements_percent_of_harmonic": 19, "four_phonon_percent_of_heat_carrying_phonons_scattering": 14, "tunnelling_percent_of_conductivity": 5}, "structure": {"cell": {"a": 5.461}, "sites": [["Rh", "3c", 0, 0.5, 0.5], ["V", "1b", 0.5, 0.5, 0.5], ["S", "4e", 0.2661, 0.2661, 0.2661]], "relaxed_in": "r²SCAN", "starting_structure": "a calculated one from the Alexandria database"}, "ground_state": {"method": "r²SCAN", "program": "dft", "energy_above_hull_meV_per_atom": 148, "magnetic_order": "none"}, "notes_on_the_results": {"notes": ["The conductivity would be 18% higher without four-phonon scattering, and 2% lower in the relaxation-time approximation.", "Our own correction for the longest sound waves, which phono3py's mesh samples poorly, gives 10% of the conductivity.", "The grains' walls are taken to scatter every phonon. The conductivity in grains includes 0.11 W/(m K) of tunnelling, which was calculated again with the walls' scattering added to the modes' widths.", "Tunnelling isn't calculated again for the mean values without four-phonon scattering and with one isotope of each element, but is held at 0.12 W/(m K).", "By the fitted force constants, the lowest optical mode at Γ is 62 cm⁻¹, with 81% of its kinetic energy on Rh and 19% on S; and the lowest mode of the waves that double the cell, at X, is 31 cm⁻¹, moving the atoms mostly across the wavevector, with 64% of its kinetic energy on Rh, 25% on S and 10% on V. Under 40 cm⁻¹ the fit can be off by tens of cm⁻¹, and can hide a weak instability. A mode can be low because its atoms are heavy, so these shares needn't show which atom is held most loosely.", "A separate calculation of its harmonic spectrum, by frozen waves, found no imaginary mode at its own wavevectors."]}, "run_times": {"this_property": ["Drawing of randomly displaced supercells: 1 s on 4 vCPUs (AMD EPYC).", "r²SCAN single point, 82 runs: from 13 s (24 atoms, 48 k-points) to 61 s (40 atoms, 60 k-points) on 16 vCPUs, summing to 29 min.", "phono3py and FourPhonon, phonon Boltzmann transport with three-phonon scattering and randomly sampled four-phonon processes, after a fit of force constants to given forces (8 atoms, 1,331 three-phonon q-points): 61 s on 16 vCPUs (AMD EPYC).", "Together these used 8.0 vCPU-hours."]}}